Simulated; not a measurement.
{"formula": "BaCd2O3", "space_group": "Pmmn", "property": "electric field gradients and quadrupole couplings", "method": {"name": "r²SCAN", "program": "dft", "known_error": "In our tests on 74 crystals, 83 quadrupole couplings of various elements lay typically 10% from the measured ones, and within 25% four times in five, though small ones can be far off."}, "notes": ["The gradients are for atoms at rest. Vzz is the tensor's principal value of largest size. A coupling is the size of eQVzz/h, for the isotope's tabulated quadrupole moment Q (Stone, IAEA, INDC(NDS)-0833, 2021). A site's number counts its element's sites in the structure's order.", "The remaining notes are on the crystal's structure and ground state.", "The gap of an oxide of Zn, Cd, In or tetravalent Sn in r²SCAN is often half the real one."], "caution": "Some of these results are doubtful; see the notes after them.", "values": {"sites": {"Ba": {"Vzz_1e21_V_per_m2": -3.13, "asymmetry": 0.28, "isotope": "137Ba", "quadrupole_coupling_size_MHz": 17.8, "highest_NQR_line_MHz": 9.04}, "Cd": {"Vzz_1e21_V_per_m2": 7.9, "asymmetry": 0.61}, "O1": {"Vzz_1e21_V_per_m2": 8.01, "asymmetry": 0.29, "Vzz_axis": "along b (towards a neighbouring Cd)", "isotope": "17O", "quadrupole_coupling_size_MHz": 4.96, "highest_NQR_line_MHz": 1.46}, "O2": {"Vzz_1e21_V_per_m2": -1.83, "asymmetry": 0.99, "isotope": "17O", "quadrupole_coupling_size_MHz": 1.13, "highest_NQR_line_MHz": 0.301}}}, "structure": {"origin_choice": 2, "cell": {"a": 4.633, "b": 11.505, "c": 3.613}, "sites": [["Ba", "2a", 0.25, 0.25, 0.2374], ["Cd", "4e", 0.25, 0.5632, 0.2576], ["O", "2b", 0.25, 0.75, 0.3735], ["O", "4e", 0.25, 0.0589, 0.762]], "relaxed_in": "r²SCAN", "starting_structure": "a calculated one, made by putting other elements into a structure from the Materials Project or the Crystallography Open Database and relaxing it with the learned potential PET-OMat"}, "ground_state": {"method": "r²SCAN", "program": "dft", "energy_above_hull_meV_per_atom": 18, "magnetic_order": "none"}, "notes_on_the_results": {"notes": ["By Löwdin's projections, O1's p orbital along the axis of Vzz holds 1.63 electrons, and the two across it 1.76 each on average; O2's p orbital along the axis of Vzz holds 1.76 electrons, and the two across it 1.73 each on average. These counts move charge from anions to cations, so they compare only between sites with like neighbours, and to about 0.03 electron. In our tests an imbalance of under 0.2 electron followed the gradient poorly.", "Where the asymmetry is near 1, Vzz's sign and axis say little."]}, "run_times": {"this_property": ["r²SCAN single point with electric field gradients (12 atoms, 210 k-points): 29 s on 4 vCPUs (Intel Xeon).", "r²SCAN single point (12 atoms, 210 k-points): 32 s on 4 vCPUs (Intel Xeon).", "Together these used 4.1 vCPU-minutes."]}}